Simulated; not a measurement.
{"material": "amorphous Sc₀.₇Nb₀.₃O₁.₈ on Si", "family": "amorphous insulators on silicon, germanium and other cubic channels", "design": {"channel": "Si", "host": "Sc", "guest": "Nb", "share": 0.3, "nitrogen": 0}, "what": "one periodic stack of amorphous Sc₀.₇Nb₀.₃O₁.₈ and Si(001), with two interfaces", "formula": "Nb12Sc28O88Si88", "method": "A stack is periodic, with two abrupt interfaces on Si(001), and has no native oxide, interlayer, hydrogen or fixed charge. The insulator has just enough extra anions to take the electrons of the faces' cut bonds. The insulator was melted and quenched between the faces by the learned potential PET-MAD, with every mass set to 25 u, under restraints that keep the channel whole, its back bonds free of anions, the anions apart and the film unpolarised. Then r²SCAN relaxed it for up to about eight steps at one k-point, with the channel's inner planes held, and lined up the two sides by the potentials at their atoms. The insulator's edges are medians over 6 cells of the glass alone, which PET-MAD quenched and r²SCAN relaxed. They are from PBE0 with 1/ε∞ of exact exchange, in one snapshot of PET-MAD's zero-point and 300 K vibrations. The channel's edges are HSE06's at r²SCAN's lattice, with the valence edge raised as spin–orbit coupling raises r²SCAN's. The code is our DFT code, but for the channel's lattice and spin–orbit shift and the glass's ε∞, which are VASP's.", "check_against_measurements": {"summary": "This method failed its check, against internal photoemission from one group on 12 channels and photoemission from seven groups on silicon. Between channels, a change in the insulator's conduction edge over the channel's valence edge was 0.68 eV off (root mean square), where 0.5 was allowed and predicting no change gives 0.70. A change of insulator was 0.69 eV off for electrons, against 0.64, and 0.87 for holes, against 0.92. Without silica, both were about twice as far off as predicting no change. Against internal photoemission, the conduction edges of insulators other than silica lay 0.5 eV too low on silicon, on average, and 0.5 eV too high on germanium. Barriers for holes were 0.7 eV too high on average, and Al₂O₃'s and HfO₂'s on silicon 0.9 to 2.3 eV too high. Nine of the alloy channels weren't compared, SiGe among them. The channel's gap, which the barrier for electrons subtracts, is unchecked, as are the density, the permittivity and the bonds.", "properties": {}}, "caveats": ["The potential feels no long-range field, and it sets where the ions near the interface end up, and so the interface's dipole. Melting eight pairs again in r²SCAN moved their mean barriers by up to 0.7 eV, and the standard errors leave that out.", "A stack has a gap if r²SCAN gives it over 0.3 eV at its one k-point. The others are averaged in, and the mean is unsound if they are the majority.", "By our own rule, a cell is partly crystallised if its cations' strongest Bragg peak is over half a perfect crystal's. Glassy ones have 0.15 to 0.4 of it, and some lie between.", "The hybrid's gaps of these glasses can miss those of real films by about 2 eV either way. Silica's is 9.9 eV against a measured 8.9 (Afanas'ev and Stesmans, 2000)."], "against_photoemission": "This very pair wasn't compared. In the check's Sc₂O₃ on Si, the insulator's conduction edge over the channel's valence edge is 0.33 eV below one group's measured value, and the barrier for holes is 0.51 eV above what follows from that group's gap of the insulator. This design may miss by another amount.", "this_stack": {"electron_barrier_ev": 0.608, "hole_barrier_ev": 3.723, "r2scan_gap_at_one_k_point_ev": 0.519}, "mean_of_all_stacks": {"electron_barrier_ev": 0.519, "hole_barrier_ev": 3.813, "percent_with_a_gap": 80.0}, "partly_crystallised": false, "strongest_bragg_peak_of_the_cations": 0.296, "mean_atom_of_the_channel_faces": {"bonds_to_insulator_anions": 2.0, "bonds_to_insulator_cations": 0.0, "bonds_along_the_face": 0.0, "share_with_under_four_bonds": 0.0}, "largest_force_left_ev_angstrom": 0.102, "quench_ps": 13.8, "structure_from_learned_potential": {"lattice_angstrom": [[10.88, 0.0, 0.0], [0.0, 10.88, 0.0], [0.0, 0.0, 31.696]], "sites_fractional": [["Si", 0.9633, 0.9949, 0.4306], ["Si", 0.2657, 0.2745, 0.4263], ["Si", 0.0554, 0.5329, 0.4317], ["Si", 0.2478, 0.7489, 0.4222], ["Si", 0.455, 0.949, 0.438], ["Si", 0.7398, 0.2533, 0.4303], ["Si", 0.4804, 0.4718, 0.4294], ["Si", 0.7775, 0.7687, 0.4379], ["Si", 0.1301, 0.3829, 0.3828], ["Si", 0.3729, 0.1134, 0.3918], ["Si", 0.1155, 0.8851, 0.3878], ["Si", 0.3789, 0.6194, 0.385], ["Si", 0.6253, 0.3783, 0.385], ["Si", 0.8561, 0.1226, 0.3847], ["Si", 0.6205, 0.8651, 0.3937], ["Si", 0.8855, 0.628, 0.3926], ["Si", 0.9956, 0.2492, 0.3445], ["Si", 0.2478, 0.0016, 0.3445], ["Si", 0.9988, 0.7513, 0.3446], ["Si", 0.2536, 0.5025, 0.3405], ["Si", 0.4988, 0.2432, 0.3454], ["Si", 0.7373, 0.9917, 0.3442], ["Si", 0.5034, 0.7487, 0.3445], ["Si", 0.7564, 0.5057, 0.3456], ["Si", 0.125, 0.125, 0.3003], ["Si", 0.375, 0.375, 0.3003], ["Si", 0.125, 0.625, 0.3003], ["Si", 0.375, 0.875, 0.3003], ["Si", 0.625, 0.125, 0.3003], ["Si", 0.875, 0.375, 0.3003], ["Si", 0.625, 0.625, 0.3003], ["Si", 0.875, 0.875, 0.3003], ["Si", 0.0, 0.0, 0.2574], ["Si", 0.25, 0.25, 0.2574], ["Si", 0.0, 0.5, 0.2574], ["Si", 0.25, 0.75, 0.2574], ["Si", 0.5, 0.0, 0.2574], ["Si", 0.75, 0.25, 0.2574], ["Si", 0.5, 0.5, 0.2574], ["Si", 0.75, 0.75, 0.2574], ["Si", 0.125, 0.375, 0.2145], ["Si", 0.375, 0.125, 0.2145], ["Si", 0.125, 0.875, 0.2145], ["Si", 0.375, 0.625, 0.2145], ["Si", 0.625, 0.375, 0.2145], ["Si", 0.875, 0.125, 0.2145], ["Si", 0.625, 0.875, 0.2145], ["Si", 0.875, 0.625, 0.2145], ["Si", 0.0, 0.25, 0.1716], ["Si", 0.25, 0.0, 0.1716], ["Si", 0.0, 0.75, 0.1716], ["Si", 0.25, 0.5, 0.1716], ["Si", 0.5, 0.25, 0.1716], ["Si", 0.75, 0.0, 0.1716], ["Si", 0.5, 0.75, 0.1716], ["Si", 0.75, 0.5, 0.1716], ["Si", 0.125, 0.125, 0.1287], ["Si", 0.375, 0.375, 0.1287], ["Si", 0.125, 0.625, 0.1287], ["Si", 0.375, 0.875, 0.1287], ["Si", 0.625, 0.125, 0.1287], ["Si", 0.875, 0.375, 0.1287], ["Si", 0.625, 0.625, 0.1287], ["Si", 0.875, 0.875, 0.1287], ["Si", 0.992, 0.0023, 0.0813], ["Si", 0.2412, 0.2582, 0.0863], ["Si", 0.0061, 0.5006, 0.0862], ["Si", 0.2439, 0.7479, 0.0818], ["Si", 0.5004, 0.0003, 0.0864], ["Si", 0.7496, 0.25, 0.0866], ["Si", 0.4947, 0.5058, 0.0859], ["Si", 0.7427, 0.7609, 0.0855], ["Si", 0.1312, 0.3852, 0.0384], ["Si", 0.3684, 0.1296, 0.0485], ["Si", 0.1123, 0.8722, 0.0366], ["Si", 0.3738, 0.6192, 0.0378], ["Si", 0.6212, 0.3767, 0.047], ["Si", 0.8626, 0.1361, 0.0369], ["Si", 0.6244, 0.8897, 0.038], ["Si", 0.8697, 0.6257, 0.0499], ["Si", 0.9782, 0.2871, 0.9989], ["Si", 0.2748, 0.987, 0.0043], ["Si", 0.9635, 0.7425, 0.998], ["Si", 0.2871, 0.4674, 0.9879], ["Si", 0.4854, 0.2602, 0.0072], ["Si", 0.6898, 0.0642, 0.9918], ["Si", 0.4809, 0.7721, 0.9995], ["Si", 0.7654, 0.4848, 0.0076], ["O", 0.3893, 0.3875, 0.7164], ["O", 0.0953, 0.7197, 0.7418], ["O", 0.5642, 0.6515, 0.7306], ["Sc", 0.9868, 0.4287, 0.8421], ["O", 0.0659, 0.9099, 0.6873], ["O", 0.9144, 0.2511, 0.7219], ["O", 0.1727, 0.2765, 0.7734], ["O", 0.9946, 0.0922, 0.4687], ["O", 0.4332, 0.5807, 0.6571], ["O", 0.6555, 0.0651, 0.8631], ["O", 0.4443, 0.3316, 0.8824], ["O", 0.7101, 0.2153, 0.7928], ["Nb", 0.9621, 0.6302, 0.7588], ["O", 0.1447, 0.9111, 0.6104], ["O", 0.7128, 0.5614, 0.9684], ["O", 0.0064, 0.2742, 0.5403], ["O", 0.5929, 0.1338, 0.6544], ["O", 0.7306, 0.0319, 0.9445], ["Sc", 0.5517, 0.5513, 0.6102], ["O", 0.4568, 0.5593, 0.8783], ["O", 0.2257, 0.7835, 0.9307], ["Sc", 0.6099, 0.0659, 0.7729], ["O", 0.0109, 0.45, 0.6201], ["O", 0.4929, 0.9459, 0.7995], ["O", 0.0135, 0.021, 0.9376], ["O", 0.3477, 0.8432, 0.4472], ["O", 0.7291, 0.942, 0.7949], ["Sc", 0.6428, 0.5836, 0.5165], ["Sc", 0.6171, 0.8762, 0.8471], ["Sc", 0.7952, 0.3626, 0.7627], ["O", 0.8118, 0.7088, 0.7327], ["O", 0.6817, 0.1562, 0.5537], ["O", 0.8947, 0.2888, 0.8798], ["O", 0.337, 0.6356, 0.7402], ["Sc", 0.2682, 0.4986, 0.6643], ["Sc", 0.2934, 0.4442, 0.8741], ["O", 0.3915, 0.3541, 0.9815], ["Nb", 0.0134, 0.2678, 0.4837], ["O", 0.351, 0.1455, 0.665], ["O", 0.4399, 0.2213, 0.5421], ["Nb", 0.0392, 0.1853, 0.7608], ["O", 0.8033, 0.3726, 0.6447], ["O", 0.7072, 0.5428, 0.8816], ["Sc", 0.8567, 0.9294, 0.917], ["O", 0.7044, 0.6097, 0.6415], ["Nb", 0.3415, 0.9738, 0.828], ["O", 0.5437, 0.5105, 0.4726], ["O", 0.907, 0.0507, 0.8613], ["Sc", 0.109, 0.3054, 0.5926], ["O", 0.0313, 0.0199, 0.7797], ["Nb", 0.491, 0.0102, 0.6797], ["O", 0.0751, 0.5308, 0.793], ["O", 0.376, 0.3676, 0.4406], ["Sc", 0.8169, 0.6443, 0.9286], ["Sc", 0.6978, 0.2999, 0.5985], ["O", 0.1535, 0.6452, 0.4449], ["Sc", 0.0441, 0.1998, 0.8984], ["O", 0.2556, 0.0349, 0.9554], ["Sc", 0.3058, 0.2021, 0.7343], ["O", 0.7333, 0.7075, 0.4812], ["O", 0.2238, 0.6181, 0.8615], ["Sc", 0.3857, 0.7104, 0.905], ["O", 0.1667, 0.0156, 0.8658], ["O", 0.4262, 0.8441, 0.8662], ["O", 0.9543, 0.7022, 0.6247], ["Nb", 0.4586, 0.5105, 0.7556], ["O", 0.1842, 0.2439, 0.4685], ["O", 0.0339, 0.4466, 0.4732], ["Sc", 0.2244, 0.6422, 0.7949], ["Sc", 0.8501, 0.5457, 0.6102], ["O", 0.0324, 0.2169, 0.6441], ["Nb", 0.5784, 0.4476, 0.8614], ["O", 0.3346, 0.916, 0.7074], ["O", 0.2058, 0.843, 0.8057], ["O", 0.6028, 0.9476, 0.7212], ["O", 0.3796, 0.883, 0.9997], ["O", 0.2205, 0.6854, 0.6597], ["Sc", 0.7954, 0.6551, 0.8383], ["O", 0.8594, 0.8106, 0.9678], ["O", 0.0033, 0.6375, 0.963], ["Sc", 0.1631, 0.0695, 0.648], ["O", 0.8732, 0.8841, 0.4478], ["Sc", 0.5325, 0.1725, 0.8977], ["O", 0.3978, 0.0936, 0.8645], ["O", 0.6294, 0.2108, 0.4641], ["O", 0.6406, 0.4109, 0.7234], ["O", 0.2884, 0.0599, 0.7795], ["O", 0.1352, 0.3454, 0.8701], ["Sc", 0.7174, 0.5739, 0.7011], ["Nb", 0.9742, 0.3603, 0.6735], ["Sc", 0.1017, 0.648, 0.9089], ["O", 0.9451, 0.5764, 0.8809], ["O", 0.5013, 0.9978, 0.4853], ["O", 0.7615, 0.7921, 0.8859], ["O", 0.5364, 0.3535, 0.6229], ["Nb", 0.0879, 0.7915, 0.6453], ["O", 0.5702, 0.1669, 0.9753], ["Nb", 0.1516, 0.9388, 0.9184], ["O", 0.8911, 0.4924, 0.7175], ["Sc", 0.5436, 0.2915, 0.6877], ["O", 0.1472, 0.117, 0.714], ["O", 0.217, 0.1584, 0.5945], ["Sc", 0.6717, 0.8028, 0.7578], ["Sc", 0.3754, 0.2401, 0.6048], ["O", 0.0466, 0.256, 0.9554], ["O", 0.6422, 0.7222, 0.8135], ["O", 0.9338, 0.7469, 0.8057], ["Sc", 0.0213, 0.9011, 0.8295], ["O", 0.2521, 0.5144, 0.9398], ["O", 0.8495, 0.2993, 0.4616], ["Sc", 0.1766, 0.928, 0.7421], ["O", 0.5312, 0.6344, 0.5585], ["O", 0.4908, 0.8699, 0.6486], ["Nb", 0.7899, 0.1803, 0.847], ["O", 0.6658, 0.289, 0.8758], ["O", 0.5809, 0.4568, 0.8023], ["Nb", 0.5616, 0.1437, 0.5135], ["O", 0.4926, 0.1642, 0.7327], ["O", 0.2709, 0.3896, 0.6134], ["O", 0.0236, 0.8247, 0.8899], ["O", 0.1225, 0.4157, 0.6945], ["O", 0.5033, 0.7331, 0.9512], ["O", 0.7238, 0.4657, 0.5682], ["O", 0.9308, 0.2663, 0.8034], ["Sc", 0.3982, 0.7409, 0.687], ["O", 0.8662, 0.3851, 0.9896], ["O", 0.3493, 0.4921, 0.8011], ["O", 0.8419, 0.5073, 0.7998]]}, "structure_after_r2scan": {"lattice_angstrom": [[10.88, 0.0, 0.0], [0.0, 10.88, 0.0], [0.0, 0.0, 31.696]], "sites_fractional": [["Si", 0.9662, 0.9957, 0.4288], ["Si", 0.2716, 0.2767, 0.4271], ["Si", 0.0595, 0.5334, 0.4313], ["Si", 0.25, 0.7485, 0.4213], ["Si", 0.4609, 0.9429, 0.4356], ["Si", 0.7501, 0.2539, 0.426], ["Si", 0.486, 0.4727, 0.4288], ["Si", 0.783, 0.7688, 0.4367], ["Si", 0.1344, 0.3822, 0.3833], ["Si", 0.3759, 0.1133, 0.3929], ["Si", 0.1182, 0.8855, 0.3876], ["Si", 0.3815, 0.6192, 0.3851], ["Si", 0.6282, 0.3796, 0.384], ["Si", 0.862, 0.1213, 0.3822], ["Si", 0.6238, 0.8615, 0.3926], ["Si", 0.89, 0.6281, 0.3926], ["Si", 0.999, 0.2513, 0.3438], ["Si", 0.2498, 0.003, 0.3446], ["Si", 0.0007, 0.7521, 0.3443], ["Si", 0.2554, 0.5031, 0.3405], ["Si", 0.5, 0.2434, 0.3454], ["Si", 0.7378, 0.991, 0.3433], ["Si", 0.5039, 0.7479, 0.3437], ["Si", 0.7587, 0.5077, 0.345], ["Si", 0.125, 0.125, 0.3003], ["Si", 0.375, 0.375, 0.3003], ["Si", 0.125, 0.625, 0.3003], ["Si", 0.375, 0.875, 0.3003], ["Si", 0.625, 0.125, 0.3003], ["Si", 0.875, 0.375, 0.3003], ["Si", 0.625, 0.625, 0.3003], ["Si", 0.875, 0.875, 0.3003], ["Si", 0.0, 0.0, 0.2574], ["Si", 0.25, 0.25, 0.2574], ["Si", 0.0, 0.5, 0.2574], ["Si", 0.25, 0.75, 0.2574], ["Si", 0.5, 0.0, 0.2574], ["Si", 0.75, 0.25, 0.2574], ["Si", 0.5, 0.5, 0.2574], ["Si", 0.75, 0.75, 0.2574], ["Si", 0.125, 0.375, 0.2145], ["Si", 0.375, 0.125, 0.2145], ["Si", 0.125, 0.875, 0.2145], ["Si", 0.375, 0.625, 0.2145], ["Si", 0.625, 0.375, 0.2145], ["Si", 0.875, 0.125, 0.2145], ["Si", 0.625, 0.875, 0.2145], ["Si", 0.875, 0.625, 0.2145], ["Si", 0.0, 0.25, 0.1716], ["Si", 0.25, 0.0, 0.1716], ["Si", 0.0, 0.75, 0.1716], ["Si", 0.25, 0.5, 0.1716], ["Si", 0.5, 0.25, 0.1716], ["Si", 0.75, 0.0, 0.1716], ["Si", 0.5, 0.75, 0.1716], ["Si", 0.75, 0.5, 0.1716], ["Si", 0.125, 0.125, 0.1287], ["Si", 0.375, 0.375, 0.1287], ["Si", 0.125, 0.625, 0.1287], ["Si", 0.375, 0.875, 0.1287], ["Si", 0.625, 0.125, 0.1287], ["Si", 0.875, 0.375, 0.1287], ["Si", 0.625, 0.625, 0.1287], ["Si", 0.875, 0.875, 0.1287], ["Si", 0.994, 0.9987, 0.0812], ["Si", 0.2443, 0.2547, 0.0866], ["Si", 0.0065, 0.5012, 0.0865], ["Si", 0.2453, 0.7456, 0.0815], ["Si", 0.5002, 0.9982, 0.0862], ["Si", 0.7508, 0.2482, 0.0869], ["Si", 0.4969, 0.5045, 0.0858], ["Si", 0.745, 0.7583, 0.0854], ["Si", 0.1343, 0.3839, 0.0403], ["Si", 0.3667, 0.1235, 0.0472], ["Si", 0.1143, 0.8679, 0.0352], ["Si", 0.3773, 0.6195, 0.0373], ["Si", 0.6238, 0.3748, 0.0471], ["Si", 0.8637, 0.1302, 0.038], ["Si", 0.624, 0.8845, 0.0383], ["Si", 0.871, 0.6241, 0.0485], ["Si", 0.9786, 0.284, 0.0038], ["Si", 0.2725, 0.9844, 0.0011], ["Si", 0.9715, 0.7323, 0.9956], ["Si", 0.2957, 0.4587, 0.9915], ["Si", 0.4926, 0.2511, 0.0086], ["Si", 0.6966, 0.0517, 0.9937], ["Si", 0.481, 0.773, 0.9979], ["Si", 0.7674, 0.4808, 0.0069], ["O", 0.4526, 0.3315, 0.7236], ["O", 0.1409, 0.6691, 0.7435], ["O", 0.6169, 0.572, 0.7292], ["Sc", 0.0262, 0.3822, 0.8427], ["O", 0.0781, 0.852, 0.6932], ["O", 0.9741, 0.2092, 0.7179], ["O", 0.2212, 0.2344, 0.7703], ["O", 0.9989, 0.0961, 0.4661], ["O", 0.4413, 0.5378, 0.652], ["O", 0.7084, 0.0058, 0.8662], ["O", 0.4815, 0.2873, 0.8872], ["O", 0.7609, 0.1549, 0.7882], ["Nb", 0.0057, 0.5814, 0.7589], ["O", 0.166, 0.8966, 0.613], ["O", 0.72, 0.5519, 0.9654], ["O", 0.0105, 0.267, 0.5404], ["O", 0.6321, 0.0726, 0.6518], ["O", 0.7268, 0.0165, 0.9447], ["Sc", 0.583, 0.5154, 0.6113], ["O", 0.4934, 0.517, 0.8818], ["O", 0.2506, 0.7593, 0.9287], ["Sc", 0.6564, 0.0095, 0.7655], ["O", 0.0775, 0.4334, 0.6186], ["O", 0.5334, 0.9292, 0.8011], ["O", 0.0147, 0.9952, 0.9281], ["O", 0.3506, 0.8414, 0.4464], ["O", 0.7617, 0.8786, 0.789], ["Sc", 0.6683, 0.5688, 0.5139], ["Sc", 0.651, 0.8258, 0.8405], ["Sc", 0.8489, 0.304, 0.7591], ["O", 0.8567, 0.6503, 0.7295], ["O", 0.718, 0.1358, 0.5468], ["O", 0.9366, 0.2309, 0.8778], ["O", 0.3876, 0.6081, 0.744], ["Sc", 0.2649, 0.4778, 0.6429], ["Sc", 0.3299, 0.4075, 0.8813], ["O", 0.3983, 0.3458, 0.9833], ["Nb", 0.0165, 0.2701, 0.4826], ["O", 0.3952, 0.1157, 0.6598], ["O", 0.4742, 0.2027, 0.5368], ["Nb", 0.089, 0.1402, 0.7589], ["O", 0.8708, 0.3402, 0.6344], ["O", 0.7418, 0.4899, 0.8804], ["Sc", 0.8524, 0.9077, 0.9118], ["O", 0.7443, 0.5577, 0.6405], ["Nb", 0.3778, 0.9336, 0.8293], ["O", 0.5568, 0.5092, 0.4713], ["O", 0.932, 0.9879, 0.85], ["Sc", 0.1474, 0.2708, 0.5839], ["O", 0.0711, 0.9742, 0.7765], ["Nb", 0.5267, 0.9558, 0.6762], ["O", 0.1153, 0.4858, 0.7954], ["O", 0.3799, 0.3716, 0.4417], ["Sc", 0.8407, 0.6143, 0.9267], ["Sc", 0.7506, 0.2781, 0.5885], ["O", 0.1565, 0.6463, 0.445], ["Sc", 0.0871, 0.174, 0.9101], ["O", 0.2382, 0.0312, 0.9523], ["Sc", 0.3528, 0.1536, 0.7327], ["O", 0.7443, 0.7048, 0.4806], ["O", 0.2597, 0.5824, 0.8643], ["Sc", 0.411, 0.6743, 0.9033], ["O", 0.2018, 0.9702, 0.8638], ["O", 0.4572, 0.7883, 0.8573], ["O", 0.9778, 0.678, 0.6195], ["Nb", 0.4907, 0.4662, 0.7587], ["O", 0.1886, 0.2488, 0.4696], ["O", 0.0371, 0.4496, 0.4737], ["Sc", 0.2641, 0.6034, 0.7976], ["Sc", 0.8939, 0.5159, 0.6054], ["O", 0.0804, 0.1857, 0.6382], ["Nb", 0.6084, 0.3973, 0.8621], ["O", 0.3619, 0.8775, 0.7029], ["O", 0.2406, 0.8017, 0.8047], ["O", 0.6331, 0.8802, 0.717], ["O", 0.3832, 0.8872, 0.9927], ["O", 0.2379, 0.6628, 0.6555], ["Sc", 0.8267, 0.5999, 0.8359], ["O", 0.8697, 0.7938, 0.9629], ["O", 0.0196, 0.6246, 0.9622], ["Sc", 0.2148, 0.0507, 0.6438], ["O", 0.8744, 0.8878, 0.4473], ["Sc", 0.5826, 0.119, 0.9008], ["O", 0.4398, 0.0386, 0.8706], ["O", 0.6427, 0.1971, 0.4585], ["O", 0.7181, 0.3291, 0.7139], ["O", 0.3245, 0.016, 0.7791], ["O", 0.1718, 0.3123, 0.8755], ["Sc", 0.7679, 0.5074, 0.6987], ["Nb", 0.0274, 0.3264, 0.6699], ["Sc", 0.1272, 0.6134, 0.9094], ["O", 0.9774, 0.5332, 0.8797], ["O", 0.521, 0.9789, 0.4826], ["O", 0.7866, 0.7469, 0.8818], ["O", 0.5885, 0.3125, 0.62], ["Nb", 0.1034, 0.7703, 0.6442], ["O", 0.5814, 0.1568, 0.978], ["Nb", 0.1616, 0.9031, 0.9155], ["O", 0.9512, 0.4446, 0.7141], ["Sc", 0.588, 0.2347, 0.6837], ["O", 0.192, 0.0727, 0.7108], ["O", 0.2602, 0.1288, 0.5881], ["Sc", 0.7108, 0.7374, 0.7521], ["Sc", 0.4183, 0.2145, 0.5982], ["O", 0.0522, 0.2448, 0.9618], ["O", 0.6739, 0.6661, 0.8092], ["O", 0.9665, 0.6966, 0.8043], ["Sc", 0.052, 0.8542, 0.8262], ["O", 0.2677, 0.4967, 0.9415], ["O", 0.8541, 0.3044, 0.4591], ["Sc", 0.2122, 0.8818, 0.7416], ["O", 0.566, 0.6026, 0.5609], ["O", 0.5152, 0.8134, 0.6458], ["Nb", 0.8337, 0.1286, 0.8435], ["O", 0.6994, 0.2356, 0.87], ["O", 0.6116, 0.4031, 0.8024], ["Nb", 0.5924, 0.1217, 0.508], ["O", 0.5333, 0.1006, 0.7272], ["O", 0.3107, 0.3596, 0.5979], ["O", 0.0473, 0.7855, 0.8877], ["O", 0.1845, 0.3724, 0.6871], ["O", 0.5128, 0.7271, 0.9508], ["O", 0.7681, 0.4433, 0.5623], ["O", 0.9797, 0.2206, 0.8011], ["Sc", 0.4096, 0.6956, 0.6836], ["O", 0.8716, 0.3825, 0.9896], ["O", 0.3808, 0.4542, 0.8045], ["O", 0.8806, 0.4557, 0.7966]]}, "definitions": "The barrier for holes is the channel's valence edge less the insulator's, and that for electrons is the insulator's conduction edge less the channel's. By our own rule, the glass's valence edge passes over one filled level for every 20 anions, which in oxides usually puts it 0.2 to 0.7 eV under the highest, and with nitrogen can put it further. Its conduction edge passes over up to as many empty levels that are spread over fewer than ten atoms.", "run_times": ["r²SCAN and HSE06 on the channel's crystal in our DFT code (8 atoms): 26 s on 16 vCPUs (Intel Xeon).", "melt, quench and vibrations of the glass with PET-MAD, 6 runs (101 atoms): 1,791 to 2,035 s each on 4 vCPUs (AMD EPYC).", "r²SCAN relaxation of the glass in our DFT code, 6 runs (101 atoms): 154 to 974 s each on 16 vCPUs (AMD EPYC, Intel Xeon).", "levels of the glass in our DFT code, once with HSE06 and twice with dielectric-dependent PBE0, 6 runs (101 atoms): 238 to 1,320 s each on 16 vCPUs (AMD EPYC, Intel Xeon).", "melt and quench of the insulator on the channel with PET-MAD, 10 runs (216 atoms): 394 to 1,164 s each on 16 vCPUs (AMD EPYC, Intel Xeon).", "r²SCAN relaxation of the stack in our DFT code, 10 runs (216 atoms): 135 to 239 s each on 16 vCPUs (AMD EPYC, Intel Xeon)."]}